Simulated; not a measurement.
{"formula": "Si3C", "space_group": "P-4m2", "property": "a calculation that gave no result", "of": {"calculation": "a search for hops in a learned potential", "settings": {"ion": "Si", "by": "interstitial"}}, "method": {"name": "a search for hops in a learned potential, for the crystal as relaxed in r²SCAN", "program": "UPET 0.3.1, and the DFT code"}, "structure": {"cell": {"a": 3.429, "c": 5}, "sites": [["Si", "1a", 0, 0, 0], ["Si", "2g", 0, 0.5, 0.297], ["C", "1c", 0.5, 0.5, 0.5]], "relaxed_in": "r²SCAN", "starting_structure": "an ordered model of a disordered alloy, made by putting other elements into a structure from the Materials Project or the Crystallography Open Database and relaxing it with the learned potential PET-OMat"}, "ground_state": {"method": "r²SCAN", "program": "dft", "energy_above_hull_meV_per_atom": 412, "magnetic_order": "none"}, "notes_on_the_results": {"notes": ["No barrier is given for interstitial Si, since the search in the learned potential failed to reach the saddle of a hop that may decide the barrier, and a second search, in PET-OMat, gave no sound path either. So DFT had no sound path to calculate. The search ran in the learned potential PET-MAD, in a supercell of 64 atoms that repeats every 10.0 Å, with the crystal's lattice held. The interstitial and its saddles were then relaxed again in a cell of 256 atoms (17.0 Å), whose energies are given. The interstitial can rest in several forms. Form A is at (0.37, 0.37, 0.50), with 1 C at 1.71 Å and 2 Si at 2.24 Å (1 atom of C has moved 1.1 Å). Form B, which is 0.70 eV higher, is a pair of Si atoms 2.26 Å apart that share one Si2 site. Energies are counted from the interstitial's lowest form. The interstitial's lowest hops are one from form A to form A, of 0.89 Å along a, with its saddle at 1.18 eV (0.95 in the smaller cell); one from form A to form B, in which 2 atoms move together, by 1.56 and 1.22 Å, at 1.18 eV (0.95 in the smaller cell); one from form A to form B, in which 3 atoms move together, by 3.08, 1.68 and 1.22 Å, at 1.96 eV (1.63 in the smaller cell); one from form A to form A, of 1.26 Å along ⟨110⟩, at 1.97 eV (1.63 in the smaller cell); one from form B to form B, in which 3 atoms move together, by 1.23, 1.22 and 1.17 Å, at 1.97 eV (1.63 in the smaller cell). Of 32 candidate hops, 9 were followed to a saddle. As the potential relaxes them, without DFT, the hops that it followed to a saddle cross the crystal in the ab plane at 1.18 eV, which is at best an upper limit. That figure doesn't count as a value. Halfway along, and roughly relaxed by the potential in the smaller cell, one hop whose saddle wasn't reached lies at 0.21 eV. The search broke down there, so that is no result. Its band had its highest image at 40.21 eV when given up, which is no result either. The search was then repeated with PET-OMat as the potential. As the potential relaxes them, without DFT, the hops that it followed to a saddle cross the crystal in the ab plane at 0.86 eV, which is at best an upper limit. That figure doesn't count as a value. As the potential relaxes it, a form of the interstitial has equivalent places 0.5 Å apart, which the search counts as one. No saddle was sought for the step between them, so if the path needs that step, the barrier may be higher. Halfway along, and roughly relaxed by the potential in the smaller cell, one hop whose saddle wasn't reached lies at 0.58 eV. The search broke down there, so that is no result. Its band had its highest image at 19.28 eV when given up, which is no result either. Every barrier, place, length and energy here, but the perfect crystal's, comes from structures that the learned potential relaxed and DFT didn't. Fixed settings of the search for hops, unless a run says otherwise: BFGS relaxes the defect's forms to 0.015 eV/Å or for 150 steps, whichever comes first. A band starts with 5 to 9 images between its ends, and has springs of 1 eV/Å² and the improved tangent. FIRE moves it to 0.3 eV/Å or for 25 steps, and then, with its top image climbing and looser limits for the others, to 0.04 eV/Å or for 80 steps. A band that passes a resting place is split there. A top image that hasn't settled is then moved on its own, by BFGS. A hop is given up if its ends relax to other places, if over 0.12 eV/Å is left on its top image, or if an atom jumps over 2.2 Å between images. In a larger cell BFGS relaxes each form and saddle to 0.01 eV/Å or for 110 steps, with a saddle kept from moving along its band. Any band still running 120 minutes into the search is stopped, and so is any relaxation at 180 minutes. Within one search, any second potential only recalculates the energies, with no atom moved, and its figures aren't given here."]}, "run_times": {"this_calculation": ["The learned potential PET-MAD, relaxations and nudged elastic bands for an interstitial's hops (65 atoms, at least 9 paths, minima and saddles relaxed again with 257 atoms): 36 min on 16 vCPUs (Intel Xeon).", "The learned potential PET-OMat, relaxations and nudged elastic bands for an interstitial's hops (65 atoms, at least 8 paths, minima and saddles relaxed again with 257 atoms): 28 min on 16 vCPUs (Intel Xeon).", "Together these used 17 vCPU-hours."]}}